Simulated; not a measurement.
{"formula": "FeMo2O8(O2)", "space_group": "P-1", "property": "a calculation that gave no result", "of": {"calculation": "the spins' linear response", "settings": {"transition": "Néel", "functional": "r2SCAN"}}, "method": {"name": "the spins' linear response, for the crystal as relaxed in r²SCAN+rVV10", "program": "dft"}, "notes": ["The remaining notes are on the crystal's structure and ground state.", "Without a U, the gap in r²SCAN+rVV10 of a compound with moments on an open d shell can be several times too narrow.", "r²SCAN+rVV10 can choose the wrong magnetic order, or give one to a crystal that really has none."], "caution": "The crystal's structure or ground state is in some doubt; see the notes after the results.", "structure": {"cell": {"a": 7.199, "b": 7.52, "c": 6.758, "alpha": 72.38, "beta": 88.1, "gamma": 84.8}, "sites": [["Fe", "2i", 0.0518, 0.1534, 0.0946], ["Mo", "2i", 0.0789, 0.2657, 0.5487], ["Mo", "2i", 0.2776, 0.5305, 0.7901], ["O", "2i", 0.026, 0.106, 0.814], ["O", "2i", 0.0148, 0.498, 0.3152], ["O", "2i", 0.1738, 0.7055, 0.9073], ["O", "2i", 0.1323, 0.1251, 0.386], ["O", "2i", 0.1917, 0.6883, 0.5166], ["O", "2i", 0.2376, 0.3155, 0.9932], ["O", "2i", 0.2909, 0.3368, 0.6062], ["O", "2i", 0.3761, 0.9314, 1.1678], ["O", "2i", 0.4991, 0.9911, 0.7887], ["O", "2i", 0.5082, 0.5525, 0.7746]], "relaxed_in": "r²SCAN+rVV10", "starting_structure": "a calculated one from the Alexandria database"}, "ground_state": {"method": "r²SCAN+rVV10", "program": "dft", "energy_above_hull_meV_per_atom": 155, "magnetic_order": "antiferromagnetic"}, "notes_on_the_results": {"notes": ["The calculation in r²SCAN gave no ordering temperature. The response couldn't be completed, as happens where a moment dies on the finer mesh or the state is unstable, so there are no values.", "The remaining notes are on the crystal's structure and ground state.", "The crystal's relaxation moved far from the starting structure."]}, "run_times": {"this_calculation": ["r²SCAN single point (52 atoms, 24 k-points, spin-polarised, light settings): 15 s on 16 vCPUs (AMD EPYC).", "r²SCAN single point with exchange couplings, stopped by an error (52 atoms, 48 k-points, spin-polarised): 30 min on 32 vCPUs (AMD EPYC).", "Together these used 16 vCPU-hours."]}}